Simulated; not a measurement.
{"formula": "BeGeAs2", "space_group": "I-42d", "property": "lattice thermal conductivity", "of": {"temperature_K": 300}, "method": {"name": "the phonons' Boltzmann equation with three-phonon, four-phonon and isotope scattering, and wave-like tunnelling between branches, on forces from r²SCAN", "program": "The DFT code, phono3py 4.13 and FourPhonon 1.3, with our own scripts for the force constants", "known_error": "In our test of r²SCAN near 300 K on 44 crystals that are bonded in three dimensions, it lay typically 13% above single crystals' measured values and 50% above polycrystals', and one in ten was off by a factor of 2."}, "notes": ["The crystal is taken as perfectly ordered, and any mixing of its elements on one kind of site, as in a solid solution, would usually lower the conductivity, and greatly if their masses differ widely.", "The conductivity is a mean over directions, for the perfect lattice as it is at 0 K, whether or not that survives to this temperature.", "The force constants were fitted to the forces in 140 randomly displaced supercells, with Born charges found by perturbation theory with r²SCAN.", "The strongest bonds set the cubic forces' share, which says little of a loosely held atom.", "The carriers' medians are weighted by the heat that each mode carries, and that of the free path needn't be the product of the other two. These medians follow whichever modes still carry the heat, so more scattering can raise them.", "Branches are counted from the lowest at each wavevector.", "The phonons' mesh has 1,210 wavevectors, and a listed mode's share of the heat is that of all its equivalent wavevectors together. The modes nearest Γ also stand for the longer waves that the mesh misses, so their shares, and those of the lowest frequencies, depend on the mesh.", "The grains' walls are taken to scatter every phonon. The values by axis within one grain have the bulk crystal's tunnelling.", "Wavevectors q are in the reciprocal axes of the conventional cell."], "structure": {"cell": {"a": 5.4, "c": 10.849}, "sites": [["Be", "4a", 0, 0, 0], ["Ge", "4b", 0, 0, 0.5], ["As", "8d", 0.2217, 0.25, 0.125]], "relaxed_in": "r²SCAN", "starting_structure": "a calculated one from the Materials Project"}, "values": {"conductivity_W_per_m_K": 46, "conductivity_by_axis_W_per_m_K": {"a": 46, "b": 46, "c": 45}, "isotopically_pure_conductivity_W_per_m_K": 49, "conductivity_in_100_nm_grains_W_per_m_K": 14, "conductivity_by_axis_within_one_100_nm_grain_W_per_m_K": {"a": 14, "b": 14, "c": 13}, "frequency_below_which_heat_is_carried_in_100_nm_grains_cm-1": {"50%": 94, "90%": 177}, "percent_of_heat_by_the_lowest_three_branches_in_100_nm_grains": 52, "lattice_thermal_diffusivity_mm2_per_s": 26, "isochoric_heat_capacity_MJ_per_m3_K": 1.79, "heat_carriers": {"median_free_path_nm": 330, "median_speed_km_per_s": 2.9, "median_lifetime_ps": 120, "percent_of_heat_capacity_that_carries_half_the_heat": 0.86}, "frequency_below_which_heat_is_carried_cm-1": {"50%": 56, "90%": 131}, "percent_of_heat_by_frequency_cm-1": {"0 to 40": 33, "40 to 60": 23, "60 to 80": 14, "80 to 100": 12, "100 to 120": 6, "120 to 140": 4, "140 to 160": 3, "160 to 180": 2, "over 180": 3}, "percent_of_heat_by_branch": {"1": 34, "2": 19, "3": 27, "4": 3, "5": 3, "6": 3, "7 to 24": 11}, "modes_that_carry_the_most_heat": [{"branch": 1, "at": "q = (1/11, 0, 1/5)", "equivalent_wavevectors": 8, "frequency_cm-1": 24, "speed_km_per_s": 2.9, "lifetime_ps": 1500, "percent_of_heat": 7.4}, {"branch": 3, "at": "q = (1/11, 0, 0)", "equivalent_wavevectors": 4, "frequency_cm-1": 29, "speed_km_per_s": 5.2, "lifetime_ps": 800, "percent_of_heat": 7.1}, {"branch": 3, "at": "q = (0, 0, 1/5)", "equivalent_wavevectors": 2, "frequency_cm-1": 32, "speed_km_per_s": 5.2, "lifetime_ps": 750, "percent_of_heat": 3.8}, {"branch": 1, "at": "q = (1/11, 1/11, 0)", "equivalent_wavevectors": 4, "frequency_cm-1": 23, "speed_km_per_s": 2.8, "lifetime_ps": 1600, "percent_of_heat": 3.8}, {"branch": 3, "at": "q = (1/11, 0, 1/5)", "equivalent_wavevectors": 8, "frequency_cm-1": 47, "speed_km_per_s": 5.3, "lifetime_ps": 150, "percent_of_heat": 2.6}, {"branch": 1, "at": "q = (2/11, 1/11, 0)", "equivalent_wavevectors": 8, "frequency_cm-1": 39, "speed_km_per_s": 3.2, "lifetime_ps": 440, "percent_of_heat": 2.1}, {"branch": 3, "at": "q = (1/11, 1/11, 0)", "equivalent_wavevectors": 4, "frequency_cm-1": 45, "speed_km_per_s": 5.4, "lifetime_ps": 240, "percent_of_heat": 2.0}, {"branch": 2, "at": "q = (1/11, 1/11, 1/5)", "equivalent_wavevectors": 8, "frequency_cm-1": 31, "speed_km_per_s": 2.9, "lifetime_ps": 410, "percent_of_heat": 1.9}], "heat_capacity_weighted_anharmonic_linewidth_percent_of_frequency": 0.24, "cubic_forces_at_classical_thermal_displacements_percent_of_harmonic": 15, "four_phonon_percent_of_heat_carrying_phonons_scattering": 6, "tunnelling_percent_of_conductivity": 0}, "ground_state": {"method": "r²SCAN", "program": "dft", "energy_above_hull_meV_per_atom": 0, "magnetic_order": "none"}, "notes_on_the_results": {"notes": ["The conductivity would be 9% higher without four-phonon scattering, and 1% lower in the relaxation-time approximation.", "Our own correction for the longest sound waves, which phono3py's mesh samples poorly, gives 13% of the conductivity.", "By the fitted force constants, the lowest optical mode at Γ is 105 cm⁻¹, moving the atoms mostly perpendicular to c, with 58% of its kinetic energy on As and 40% on Ge; and the lowest mode of the waves that double the cell, at q = (1/2, 1/2, 0), is 78 cm⁻¹, with 58% of its kinetic energy on As and 40% on Ge.", "A separate calculation of its harmonic spectrum, by frozen waves, found no imaginary mode at its own wavevectors.", "The remaining notes are on the crystal's structure and ground state.", "At its size, the gap in r²SCAN is typically 20 to 40% too narrow, by our tests, and can be under half the real one."]}, "run_times": {"this_property": ["Drawing of randomly displaced supercells: 1 s on 4 vCPUs (Intel Xeon).", "r²SCAN single point, 70 runs: from 8 s (40 atoms, 9 k-points) to 19 s (40 atoms, 24 k-points) on 16 vCPUs (AMD EPYC), summing to 13 min.", "r²SCAN single point, 74 runs: from 12 s (24 atoms, 9 k-points) to 33 s (32 atoms, 12 k-points) on 4 vCPUs (AMD EPYC), summing to 26 min.", "r²SCAN DFPT permittivity and Born charges with their ground state (8 atoms, 147 k-points, 8×8×8 k-mesh for the density and further k-points of its own for the field's response): 44 s on 16 vCPUs (AMD EPYC).", "phono3py and FourPhonon, phonon Boltzmann transport with three-phonon scattering and randomly sampled four-phonon processes, after a fit of force constants to given forces (8 atoms, 1,210 three-phonon q-points): 4.5 min on 16 vCPUs (AMD EPYC).", "Together these used 6.6 vCPU-hours."]}}